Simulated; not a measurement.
{"formula": "RaMn2F6", "space_group": "P-31m", "property": "electric field gradients and quadrupole couplings", "method": {"name": "r²SCAN+U (U = 1.7 eV on Mn)", "program": "dft", "known_error": "In our tests on 74 crystals, none a known magnet or with a U, 83 quadrupole couplings lay typically 10% from the measured ones, but small ones can be far off, and in four salts with nearly degenerate d orbitals Fe's Mössbauer splittings were mostly 1.6 to 3 times too large."}, "notes": ["The gradients are for atoms at rest. Vzz is the tensor's principal value of largest size. A coupling is the size of eQVzz/h, for the isotope's tabulated quadrupole moment Q (Stone, IAEA, INDC(NDS)-0833, 2021).", "We haven't compared a gradient at Ra with measurement, so the known error doesn't cover it.", "The gradients are those of the magnetic state, whose order, uneven filling of the orbitals or slight distortion can give a site a gradient or an asymmetry that the structure's symmetry forbids. Where it makes a site's atoms differ, the largest is given. An NQR line leaves out the hyperfine field of that order, which would split it.", "The values leave out spin–orbit coupling.", "The remaining notes are on the crystal's structure and ground state.", "Nearly all the compounds of Ra from which the hull is built are copies of like elements' compounds, so a missing competing phase is likelier than usual.", "In our tests on five chlorides and bromides, the gap in r²SCAN with a U was up to 1.5 eV too narrow. We have tested no fluoride, whose gap may be several eV too narrow.", "r²SCAN+U can choose the wrong magnetic order, or give one to a crystal that really has none."], "caution": "The crystal's structure or ground state is in some doubt; see the notes after the results.", "values": {"sites": {"Ra": {"Vzz_1e21_V_per_m2": -9.07, "asymmetry": 0.0}, "Mn": {"Vzz_1e21_V_per_m2": 0.56, "asymmetry": 0.0, "Vzz_axis": "along c", "isotope": "55Mn", "quadrupole_coupling_size_MHz": 4.44, "highest_NQR_line_MHz": 1.33}, "F": {"Vzz_1e21_V_per_m2": -3.15, "asymmetry": 0.53}}}, "structure": {"cell": {"a": 5.629, "c": 5.697}, "sites": [["Ra", "1a", 0, 0, 0], ["Mn", "2d", "1/3", "2/3", 0.5], ["F", "6k", 0.3783, 0, 0.2933]], "relaxed_in": "r²SCAN+U (U = 1.7 eV on Mn)", "starting_structure": "a guess, made by putting other elements into another crystal's structure, with its cell estimated from like compounds, by learned potentials and a fit to DFT's volumes"}, "ground_state": {"method": "r²SCAN+U", "program": "dft", "energy_above_hull_meV_per_atom": 29, "magnetic_order": "ferromagnetic", "kind_of_order_is_decided_in_this_method": false}, "notes_on_the_results": {"notes": ["By Löwdin's projections, Mn's d orbitals hold 5.20 electrons, and dxy + dx²−y² − (dxz + dyz)/2 − dz² is +0.01, with z along the axis of Vzz. These counts move charge from anions to cations, so they compare only between sites with like neighbours, and to about 0.03 electron. A positive imbalance makes Vzz more positive, but uneven p orbitals, which aren't counted, often outweigh it.", "The remaining notes are on the crystal's structure and ground state.", "The magnetic order is undecided, since the lowest states are too close to rank with confidence.", "The gap depends on the order: in r²SCAN+U and on the same k-points, another state, with opposed spins and no net moment, has a gap that is 0.24 eV wider."]}, "run_times": {"this_property": ["r²SCAN+U single point with electric field gradients (9 atoms, 384 k-points, spin-polarised): 81 s on 4 vCPUs (Intel Xeon).", "r²SCAN+U single point (9 atoms, 384 k-points, spin-polarised): 93 s on 4 vCPUs (Intel Xeon).", "Together these used 12 vCPU-minutes."]}}